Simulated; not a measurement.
{"formula": "HfZr2Pd", "space_group": "P4/mmm", "property": "optical response and colour of a metal", "method": {"name": "r²SCAN", "program": "dft", "known_error": "In our tests on 21 metals, its reflectance near 633 nm missed the measured one by 4 percentage points in the median, but by 19 to 28 in copper, TiN and AuAl₂, and in an earlier test by 38 in VN."}, "notes": ["The spectrum is that of independent particles, without local fields or spin–orbit coupling. The free electrons' damping isn't calculated, but taken as 0.1 eV. The transitions between bands are smeared by 0.1 eV, and their lifetimes, which would smooth peaks and dips, are left out.", "A reflectance is a flat surface's at normal incidence, and the colour is that of its mirror reflection in daylight. They and ε are means over polarisations. The film is free-standing and has that mean ε, and the sunlight is AM1.5G. The sphere is far smaller than the wavelength, and a value for a range is a mean over photon energy.", "The lowest plasmon is taken as the first energy at which ε₁ rises through zero with an ε₂ under 2, or under 5 if that zero is sharp. The strongest peak of energy loss can lie far higher. Over 8 eV ε₁ often grazes zero, so the plasmon can be many eV wide, and another zero could have counted. Its energy hasn't been tested against measurement."], "values": {"unscreened_plasma_energy_of_free_electrons_eV": 3.99, "least_unscreened_plasma_energy_over_polarisations_eV": 3.7, "polarisation_of_plasmon_and_onset": "across c", "lowest_plasmon_eV": 13.79, "interband_onset_eV": null, "reflectance_percent": {"450 nm": 52, "550 nm": 64, "633 nm": 66, "650 nm": 66}, "permittivity_at_633_nm": {"ε1": -9.9, "ε2": 26}, "interband_ε2": {"0.5 eV": 71, "0.75 eV": 53, "1 eV": 39, "1.25 eV": 31, "1.5 eV": 42, "2 eV": 25, "3 eV": 12, "5 eV": 9.4}, "plasmonic_quality_−ε1/ε2_at_633_nm": 0.38, "colour_CIELAB": {"L*": 84, "a*": -2, "b*": 10, "C*": 10}, "sunlight_absorbed_by_an_opaque_piece_percent": 37, "daylight_through_a_10_nm_film_percent": 21, "width_of_hyperbolic_range_eV": 0.0, "absorption_of_a_small_sphere_in_water_um2_per_um3": {"400 to 700 nm": 17, "700 to 1350 nm": 3.8}, "mean_interband_ε2_from_800_to_2500_nm": 44}, "structure": {"cell": {"a": 3.276, "c": 7.626}, "sites": [["Hf", "1a", 0, 0, 0], ["Zr", "2h", 0.5, 0.5, 0.2716], ["Pd", "1b", 0, 0, 0.5]], "relaxed_in": "r²SCAN", "starting_structure": "a calculated one from the Alexandria database"}, "ground_state": {"method": "r²SCAN", "program": "dft", "energy_above_hull_meV_per_atom": 33, "magnetic_order": "none"}, "notes_on_the_results": {"notes": ["The free electrons' plasma energy is 3.99 eV (4.1 across c and 3.7 along c). The plasmon is given for light polarised across c, where the crystal conducts best. That polarisation's ε₁ first rises through zero at 1.12 eV, but with an ε₂ of 31 that is too damped to count as a plasmon. The lowest zero that is sharp, or has little loss, is the plasmon at 13.79 eV.", "Up to 8 eV, the mean ε₂ of the transitions between bands has a local peak of 42 at 1.5 eV. For light polarised across c, the ε₂ of the transitions between bands is already over 1 at 0.3 eV, the lowest energy that is looked at, so no onset is given. A clear window, in which it stays under 1 just above the plasmon, is looked for only where the plasmon lies under 5 eV.", "The absorption of a small sphere of it in water has no strong, clear peak between 0.5 and 5 eV, but rises to 57 μm² per μm³ by 5 eV. The sphere's plasmon needs ε₁ near −3.5 and a small ε₂.", "From 4.17 eV to 4.75 eV, ε₁ is negative for one polarisation and positive for another, and that is the widest of several such stretches. But to count as hyperbolic it has to be larger in size than ε₂ in both, and no such range is 0.05 eV wide. Within that stretch it comes nearest at 4.52 eV, where ε is −2.5 + 10i across c and 3.3 + 9.8i along c."]}, "run_times": {"this_property": ["r²SCAN single point with independent-particle optics (4 atoms, 726 k-points, 363-point k-mesh for the optics, 80 bands, k·p interpolation between the k-points): 44 s on 4 vCPUs (AMD EPYC)."]}}